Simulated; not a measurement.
{"formula": "BaZnOS", "space_group": "Cmcm", "property": "relaxed structure and ground state", "method": {"name": "PBE", "program": "dft", "in_general": "The crystal is relaxed with density functional theory in a plane-wave PAW code, using PBE, a GGA functional, with spin. DFT starts from a learned potential's guess (PET-MAD or PET-OMat) where that lies near the starting structure, and from the starting structure too where the guess goes far. A few collinear magnetic orders are tried wherever a moment survives, and the relaxation keeps the starting symmetry unless such an order lowers it. All this is at 0 K, for perfectly ordered crystals, without zero-point energy, spin–orbit coupling, a Hubbard U or long-range dispersion forces."}, "values": {"volume_Å3_per_atom": 19.94, "density_g_per_cm3": 5.22, "formation_energy_eV_per_atom": -1.801, "band_gap_eV": 2.29, "least_direct_gap_eV": 2.29, "magnetic_order": "none"}, "structure": {"cell": {"a": 3.973, "b": 13.029, "c": 6.163}, "sites": [["Ba", "4c", 0, 0.3926, 0.25], ["Zn", "4c", 0, 0.0982, 0.25], ["O", "4a", 0, 0, 0], ["S", "4c", 0, 0.6931, 0.25]], "relaxed_in": "PBE", "starting_structure": "a measured one from the Crystallography Open Database", "before_relaxation": {"space_group": "Cmcm", "cell": {"a": 3.962, "b": 12.854, "c": 6.117}, "sites": [["Ba", "4c", 0, 0.3921, 0.25], ["Zn", "4c", 0, 0.0978, 0.25], ["O", "4a", 0, 0, 0], ["S", "4c", 0, 0.6939, 0.25]]}}, "measured": ["Measured at 240 K: a = 3.962 Å, b = 12.854 Å and c = 6.117 Å (Broadley et al., Inorganic Chemistry, 2005; COD 4310117). The relaxed volume is 2.4% larger. In the measured cell, the relaxed fractional coordinates put every atom within 0.01 Å of its measured place."], "notes_on_the_results": {"notes": ["Relaxed BaZnOS: space group Cmcm, 8 atoms in the primitive cell, 19.94 Å³ per atom, 5.22 g/cm³", "Neighbours: Ba has 4 O at 2.88 Å and 4 S (2 at 3.27 and 2 at 3.28 Å) [1 more S at 3.92 Å]. Zn has 2 O at 2.00 Å (101° apart) and 2 S at 2.34 Å [ZnO₂S₂ tetrahedron, angles 101 to 116°]. O has 2 Zn at 2.00 Å (180° apart) and 4 Ba at 2.88 Å. S has 2 Zn at 2.34 Å (116° apart) and 4 Ba (2 at 3.27 and 2 at 3.28 Å). The shortest Ba–Zn distance is 3.33 Å, Ba–Ba 3.97 Å and Zn–Zn 3.97 Å.", "Formation energy: −1.801 eV per atom, from bcc Ba (space group Im-3m), hcp Zn (space group P6_3/mmc), O₂ molecules and orthorhombic S₈ (space group Fddd).", "Magnetism: no moments survive from a start with parallel spins.", "Band gap (PBE): 2.29 eV, direct, at Γ."]}, "run_times": {"this_calculation": ["PBE single point, 2 runs (8 atoms): 6 s (60 k-points, spin-polarised) and 13 s (240 k-points) on 4 vCPUs (Intel Xeon).", "PBE relaxation (8 atoms, 60 k-points, 6 steps): 13 s on 4 vCPUs (Intel Xeon).", "PBE single point with band energies, 2 runs (8 atoms, 60 k-points): 8 s (bands at 4 k-points) and 16 s (bands at 83 k-points) on 4 vCPUs (Intel Xeon).", "Together these used 3.7 vCPU-minutes."]}}